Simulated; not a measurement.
{"formula": "Nb2Pd9Pt", "space_group": "P4/mmm", "property": "electric field gradients and quadrupole couplings", "method": {"name": "r²SCAN", "program": "dft", "known_error": "In our tests on 74 crystals, 83 quadrupole couplings of various elements lay typically 10% from the measured ones, and within 25% four times in five, though small ones can be far off."}, "notes": ["Spin–orbit coupling is left out, which can move the gradients at and beside Pt. In our tests it moved some heavy elements' by next to nothing, and Bi's in Bi₂Se₃ by over half."], "caution": "Some of these results are doubtful; see the notes after them.", "values": {"sites": null}, "structure": {"cell": {"a": 3.938, "c": 11.771}, "sites": [["Nb", "2g", 0, 0, 0.3245], ["Pd", "1c", 0.5, 0.5, 0], ["Pd", "2e", 0, 0.5, 0.5], ["Pd", "2h", 0.5, 0.5, 0.337], ["Pd", "4i", 0, 0.5, 0.1728], ["Pt", "1a", 0, 0, 0]], "relaxed_in": "r²SCAN", "starting_structure": "a calculated one from the Alexandria database"}, "ground_state": {"method": "r²SCAN", "program": "dft", "energy_above_hull_meV_per_atom": 63, "magnetic_order": "none"}, "notes_on_the_results": {"notes": ["The gradients are for atoms at rest. Vzz is the tensor's principal value of largest size, in 10²¹ V/m², and η its asymmetry. A site's number counts its element's sites in the structure's order. None is given as a value, since a gradient at Pt didn't settle.", "The gradient at Pt didn't settle, since its Vzz of about −1.97 changes by 1.32 on a coarser mesh of k-points.", "Vzz at other sites: Nb −0.04, Pd1 −1.62, Pd2 −7.19, Pd3 −8.72, Pd4 −5.69. Vzz at Nb is unsure, since it changes much with the k-points.", "At another element's site that isn't called unsure, a coarser mesh of k-points may change the gradient by up to a quarter, or by 0.04 × 10²¹ V/m² where it is small."]}, "run_times": {"this_property": ["r²SCAN single point with electric field gradients (12 atoms, 1,014 k-points, 800 eV cutoff): 19 s on 16 vCPUs (AMD EPYC).", "r²SCAN single point with electric field gradients (12 atoms, 486 k-points, 800 eV cutoff): 2.6 min on 4 vCPUs (Intel Xeon).", "Together these used 16 vCPU-minutes."]}}